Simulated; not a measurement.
{"formula": "Sr2NiMoO6", "space_group": "P2_1/c", "property": "magnetic ordering temperature, exchange couplings and magnons", "method": {"name": "r²SCAN+U (U = 2.4 eV on Ni and 2.7 eV on Mo) fit to collinear orders' energies, with a classical Monte Carlo", "program": "The DFT code and UppASD 6.0.2", "known_error": "On oxides and fluorides with a U it was mostly too low, and came within a quarter of the measured ordering temperature for 7 of 9 in our first test but only 1 of 11 in a second, where it gave 0.1 to 2 times the measured one, and it was far too high for a ferromagnetic iodide."}, "notes": ["The couplings are from the energies of collinear orders, with the relaxed crystal held. 17 runs were made, in cells of up to 40 atoms. The k-meshes have 16 to 36 points.", "The magnons are from linear spin-wave theory without anisotropy.", "The Curie–Weiss temperature is much rougher than an ordering temperature, and can have the wrong sign where couplings compete.", "A coupling's neighbours are the number of such pairs that an atom of its first site has, on average.", "With the same couplings, quantum spins S would have mean-field and Curie–Weiss temperatures (S + 1)/S times as large as these classical ones.", "With a U the couplings and magnons may still be too strong. Classical spins order too low, which can hide that in the temperature.", "The remaining notes are on the crystal's structure and ground state.", "In our tests on oxides of divalent Mn or Ni, the gap in r²SCAN with a U was mostly too narrow, by up to 1.8 eV.", "r²SCAN+U can choose the wrong magnetic order, or give one to a crystal that really has none."], "values": {"neel_temperature_K": 33, "mean_field_temperature_K": 60, "curie_weiss_temperature_K": -73, "model_keeps_the_order": true, "magnon_bandwidth_meV": 17, "fastest_magnon_speed_km_per_s": 12, "mean_spins_with_what_they_induce_μB": {"Ni": 2.0}, "chief_couplings": [{"pair": "Ni–Ni", "distance_Å": 5.56, "neighbours": 8, "spins": "half opposed", "J_meV": -0.32}, {"pair": "Ni–Ni", "distance_Å": 5.56, "neighbours": 2, "spins": "parallel", "J_meV": -0.23}, {"pair": "Ni–Ni", "distance_Å": 5.59, "neighbours": 2, "spins": "opposed", "J_meV": -0.33}, {"pair": "Ni–Ni", "distance_Å": 7.86, "neighbours": 2, "spins": "opposed", "J_meV": -2.51}, {"pair": "Ni–Ni", "distance_Å": 7.88, "neighbours": 2, "spins": "opposed", "J_meV": -5.1}]}, "measured": ["The measured magnetic order of its Ni atoms is antiferromagnetic, k = (1/2, 0, 1/2), by neutron diffraction, on a powder, at low temperature, for the crystal whose published structure has space group I4/m (Martínez‐Lope et al., European Journal of Inorganic Chemistry, 2003).", "The measured Néel temperature of its Ni atoms is 81.2 K, by neutron diffraction, on a powder, for the crystal whose published structure has space group I4/m (Martínez‐Lope et al., European Journal of Inorganic Chemistry, 2003).", "A real order can be non-collinear, or repeat over a longer distance than any of the few arrangements that are calculated.", "Measured on Sr2NiMoO6 (I4/m): Néel temperature 71 K."], "structure": {"cell": {"a": 5.588, "b": 5.557, "c": 9.639, "beta": 125.39}, "sites": [["Sr", "4e", 0.2515, 0.0105, 0.7495], ["Ni", "2a", 0, 0, 0], ["Mo", "2d", 0.5, 0, 0.5], ["O", "4e", 0.2125, 0.0032, 0.2589], ["O", "4e", 0.2683, 0.7265, 0.024], ["O", "4e", 0.299, 0.2426, 0.024]], "relaxed_in": "r²SCAN+U (U = 2.4 eV on Ni and 2.7 eV on Mo)", "starting_structure": "a calculated one from the Alexandria database"}, "ground_state": {"method": "r²SCAN+U", "program": "dft", "energy_above_hull_meV_per_atom": 0, "magnetic_order": "antiferromagnetic"}, "notes_on_the_results": {"notes": ["They are fitted to E = −Σ J e·e over pairs of unit vectors, so a positive J favours parallel spins. There are 6 couplings, out to 7.9 Å, which take in those of longer bonds. The fit has no separate term for one bond within that reach, at 7.88 Å, so its coupling is either missing or taken in by others. The fit misses the energies by 0.10 meV per spin, where those energies span 17 meV per spin.", "All of one atom's couplings add up to: Ni +15.4 meV. In such a sum each counts as positive where it favours this order. In the model, parallel spins lie 17 meV per spin above this order, with the structure held.", "In the model this order is stable against every small turn, so no spiral, canting or other order lies lower."]}, "run_times": {"this_property": ["r²SCAN+U single point, 16 runs (spin-polarised): from 7 s to 28 s (both of those: 40 atoms, 16 k-points) on 16 vCPUs, summing to 4.7 min.", "r²SCAN+U single point (20 atoms, 36 k-points, spin-polarised): 25 s on 4 vCPUs (AMD EPYC).", "UppASD, classical Heisenberg Monte Carlo temperature scan with the model's ground state and spin waves (4 spins and 32 couplings per cell, supercells of some thousands of spins): 30 s on 16 vCPUs (AMD EPYC).", "Together these used 84 vCPU-minutes."]}}